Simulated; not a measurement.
{"formula": "Ta2Nb6Mo", "space_group": "P-1", "property": "plasma frequency and Fermi velocity", "method": {"name": "r²SCAN", "program": "The DFT code and BoltzTraP2 26.3.1", "known_error": "In our tests on 28 metals, its plasma frequencies missed the measured ones by 13% in the median and were mostly too high, most of all in the magnets Fe and FeSn, at 1.7 and 2.6 times the measured."}, "caution": "Some of these results are doubtful; see the notes after them.", "structure": {"cell": {"a": 2.877, "b": 7.122, "c": 8.015, "alpha": 78.8, "beta": 90.08, "gamma": 81.95}, "sites": [["Ta", "2i", 0.1201, 0.6664, 0.5547], ["Nb", "2i", 0.2202, 0.3309, 0.1101], ["Nb", "2i", 0.341, 0.9979, 0.6707], ["Nb", "2i", 0.432, 0.6739, 0.2189], ["Mo", "1a", 0, 0, 0]], "relaxed_in": "r²SCAN", "starting_structure": "a calculated one from the Alexandria database"}, "values": {"plasma_frequency_eV": null, "rms_fermi_velocity_1e5_m_per_s": null, "resistivity_times_mean_free_path_1e-16_ohm_m2": null}, "ground_state": {"method": "r²SCAN", "program": "dft", "energy_above_hull_meV_per_atom": 33, "magnetic_order": "none"}, "notes_on_the_results": {"notes": ["The sums over the Fermi surface are at 300 K, without spin–orbit coupling. The plasma frequency is Drude's, unscreened. All electrons are taken to have one mean free path λ, which isn't calculated. Correlations that make electrons heavier are left out. The figures below failed a check, so they are only a guide, and aren't given as values.", "The plasma frequency is 6.69 eV at 35° from [101], 6.60 at 18° from b and 6.41 at 21° from [10−1], with a root mean square of 6.57. The root-mean-square velocity is 4.94 × 10⁵ m/s. On their own k-mesh, these sums have 1.20 states per eV and atom at the Fermi level.", "The resistivity times λ is 5.84 × 10⁻¹⁶ Ω m² at 22° from a, 6.41 at 5° from the normal to the ac plane and 6.58 at 5° from [10−1], with a harmonic mean of 6.26.", "These figures aren't quite converged: between the two densest k-meshes that were used, the lowest, the middle and the highest plasma frequency differ by 0.30, 0.25 and 0.26 eV, and their root mean square by 4%.", "These figures fail our check of the slopes at some points, where the interpolated ones are about 6% too shallow."]}, "run_times": {"this_property": ["r²SCAN single point with band energies, 23 runs (9 atoms, 320 k-points): from 15 s (bands at 242 k-points) to 39 s (bands at 1,390 k-points) on 16 vCPUs (AMD EPYC), summing to 10 min.", "BoltzTraP2, band interpolation and Boltzmann transport, 3 runs (9 atoms, 11 bands): from 9 s (242 irreducible k-points) to 22 s (1,938 irreducible k-points) on 4 vCPUs (Intel Xeon), summing to 42 s.", "BoltzTraP2, band interpolation and Boltzmann transport, 2 runs (9 atoms, 11 bands): 67 s (5,154 irreducible k-points) and 15 min (15,296 irreducible k-points) on 32 vCPUs (AMD EPYC).", "Together these used 11 vCPU-hours."]}}